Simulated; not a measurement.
{"formula": "Zn8Se7S", "space_group": "F-43m", "property": "point defect", "of": {"defect": "F on S's site"}, "method": {"name": "r²SCAN supercell at one k-point, searched from several starting structures in PBEsol, corrected for its size, and set against HSE06's band edges, with the energies of the states that are stable or nearly so from a larger supercell of 128 atoms", "program": "VASP 6.6.1, with our DFT code for the band edges and the permittivity, and pydefect 0.10.1 for the correction", "known_error": "Twenty donors' levels were 0.15 eV from measured ones on average, but the seven deeper than 0.1 eV were 0.4 off and the worst 1.4; formation energies were 0.5 eV off for Schottky and Frenkel pairs, nearly all in halides, and a like calculation of neutral oxygen vacancies was 0.8 eV off; those tests had no larger supercell."}, "notes": ["Charges from +1 to −1 were calculated, in a supercell of 64 atoms whose images lie 11.3 Å apart. There, at one mean-value k-point, away from Γ, VASP relaxed ten defect structures with PBEsol, and then, with r²SCAN, the best at each charge that the defect held. A relaxation stops, often at its first step in the second functional, once it is predicted to gain under 4 meV more in the first or 8 meV in the second, and that gain is counted. One that runs out of steps may have up to 50 meV left. The size correction (after Kumagai and Oba) uses a static permittivity of 9.4.", "The remaining notes are on the crystal's structure and ground state.", "The gap in r²SCAN is typically 20 to 30% too narrow, by our tests."], "caution": "Some of these results are doubtful; see the notes after them.", "structure": {"cell": {"a": 11.264}, "sites": [["Zn", "16e", 0.1252, 0.1252, 0.1252], ["Zn", "16e", 0.6216, 0.6216, 0.6216], ["Se", "4a", 0, 0, 0], ["Se", "24g", 0.5006, 0.25, 0.25], ["S", "4b", 0.5, 0.5, 0.5]], "relaxed_in": "r²SCAN", "starting_structure": "an ordered model of a disordered alloy, made by putting other elements into a structure from the Materials Project or the Crystallography Open Database and relaxing it with the learned potential PET-OMat"}, "values": {"host_band_gap_eV": 2.47, "stable_charges": [1, -1], "transition_levels": [{"charges": "+1/-1", "above_valence_band_eV": 2.0, "below_conduction_band_eV": 0.47}], "formation_energy_with_fermi_level_at_valence_band_top_eV": {"+1": -0.25, "-1": 3.75}, "formation_energy_with_fermi_level_in_mid_gap_eV": 0.99, "growth_for_these_energies": {"favours_the_defect": "most", "chemical_potentials_from_elements_at_0_K_eV": {"F": -3.89, "S": -1.96}, "in_equilibrium_with": ["elemental Zn", "solid ZnSe from the Materials Project", "solid ZnF₂ from the Materials Project"]}}, "ground_state": {"method": "r²SCAN", "program": "our DFT code", "energy_above_hull_meV_per_atom": 5, "magnetic_order": "none"}, "notes_on_the_results": {"notes": ["Aligned by the mean electrostatic potential, HSE06's valence-band top lies 0.34 eV below r²SCAN's, and its conduction-band bottom 0.21 eV above r²SCAN's, whose gap is 1.91 eV with the supercell's settings. Unless it is said below, a deep level stays put while those edges move, so its depth changes by that edge's shift.", "With r²SCAN, VASP also relaxed the states that are stable or nearly so in a larger supercell, of 128 atoms whose images lie 15.9 Å apart, and corrected them likewise. That changed their energies by +0.04 eV at +1, +0.04 eV at 0 and +0.05 eV at −1. The results include those changes, while the structures and any other state's energy are the first cell's. Counting from the valence-band top, the first cell alone gave (+1/−1) at 1.99 eV.", "The level (+1/−1) takes more than one electron at once (negative U), and there the charge 0 lies 0.45 eV higher by a hydrogen-like estimate.", "At a charge of +1, it has 2 Zn at 2.02 Å, where S had 4 Zn at 2.37 Å (of which 2 Zn are now 3.45 Å away), and lies 0.7 Å off the site. At a charge of −1, it has 2 Zn at 2.00 Å, where S had 4 Zn at 2.37 Å (of which 2 Zn are now 2.86 to 2.91 Å away), and lies 1.2 Å off the site, and 2 Zn atoms have moved 0.7 Å towards the defect's site.", "These energies put the crystal 5 meV per atom above its competing phases of other formulas, which is within the functional's error, so it is taken as level with them, which narrows the chemical potentials' range or fixes them.", "F₂ is taken as no richer than at 1000 K and 1 bar, and all else is at 0 K. With the Fermi level less than 0.25 eV above the valence-band top its energy is below zero, so it would form until it had pushed the Fermi level back.", "Only the nearest neighbours are listed, so longer bonds may be left out. HSE06 often makes so wide a gap too narrow, by a few tenths of an eV or, in the widest, by over 2 eV, so levels may lie further from one edge or both than is given, and one just inside the true gap may be missed. The edges' error also passes into the formation energies of charged states, and of those with a shallow or localised carrier."]}, "run_times": {"this_property": ["Our DFT code, r²SCAN single point (16 atoms, 3×3×3 k-mesh): 11 s on 4 vCPUs (AMD EPYC).", "Our DFT code, HSE06 single point with band energies (16 atoms, 3×3×3 k-mesh, bands at 1 k-point): 40 s on 16 vCPUs (AMD EPYC).", "Our DFT code, r²SCAN single point with band energies (16 atoms, 4×4×4 k-mesh, bands at 4 k-points): 17 s on 4 vCPUs (AMD EPYC).", "Our DFT code, r²SCAN DFPT Γ-point phonons, permittivity and Born charges with their ground state (16 atoms, 4×4×4 k-mesh, further k-points of its own for the field's response): 63 s on 16 vCPUs (AMD EPYC).", "pydefect, finite-size charge corrections, 11 runs: 2 to 3 s each on 4 vCPUs (AMD EPYC), summing to 24 s.", "Its runs, timed or not, include those on the perfect crystal, and any on an element, but not those behind its hull of competing phases."]}}